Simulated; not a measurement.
{"material": "ZrSSe on MoSTe", "family": "stacked monolayers of transition-metal dichalcogenides", "design": {"first": "MoSTe", "second": "ZrSSe"}, "what": "The band offsets of one monolayer on another. The barrier for an electron is the second sheet's conduction edge less the first's, and for a hole the first's valence edge less the second's. Where a sheet's two faces are of different elements, the one named last faces the other sheet. A polar sheet's free structure may be given either way up. No sheet's stability was tested. Structures are Cartesian, in Å.", "method": "Each free sheet is relaxed in r²SCAN+rVV10 within its structure type, after a rough relaxation in PBEsol. Its band edges against the vacuum are HSE06's, with r²SCAN's shift by spin–orbit coupling. A slightly strained common cell, relaxed in r²SCAN+rVV10, adds the dipole that joining makes. It stands for a twisted or incommensurate stack, on which the spacing and binding depend. The sheets' mixing of states and screening of each other are left out, as are excitons, and an alloy is one ordered cell. All is in VASP, without spin polarisation.", "check_against_measurements": {"summary": "Five measured barriers for electrons, all between dichalcogenides of Mo, W or Pt, were missed by 0.07 eV on average, and the difference between two that share a sheet by 0.13 eV, against 0.29 for predicting no change. Three are differences of excitons' energies that neglect their binding, so are probably too small (Baranowski 2017, Catanzaro 2023, Zhao 2024), one is converted from a valence offset (Li 2021, with Goryca 2019's gaps), and the only one from tunnelling spectra was missed by 0.26 eV (Zhang 2025). No polar sheet, no sheet of Zr, Hf or Pd, and no gap or binding energy was checked.", "properties": {"barrier for electrons": {"bar": "missed, with only five measured junctions and four independent changes, where it asks for six of each (their error in a change was 0.13 eV, against 0.29 for predicting none)", "least_change_taken_as_resolved": "0.3 eV"}}, "failed": {"barrier for holes": "an error in a change of 1.12 eV, against a bar of 0.35 and 1.07 for predicting no change, mostly through three doubtful measurements among nine"}}, "caution": "Some of these results are doubtful; see the notes after them.", "first": {"name": "MoSTe", "formula": "MoTeS", "structure_type": "trigonal prisms, like MoS₂", "edges_against_the_facing_vacuum_eV": {"r2SCAN": {"valence": -4.525, "conduction": -3.407}, "HSE06": {"valence": -4.752, "conduction": -3.243}, "HSE06_with_spin_orbit_shift": {"valence": -4.738, "conduction": -3.248}}, "edges_in_this_cell's_zone": ["0.06 Å⁻¹ from Γ", "K"], "gap_eV": 1.49, "least_direct_gap_eV": 1.747, "vacuum_rise_from_far_to_facing_side_eV": -1.564, "before_relaxing": {"symbols": ["S", "Mo", "Te"], "cell": [[3.1571, 0.0, 0.0], [-1.57855, 2.734129, 0.0], [0.0, 0.0, 17.622371]], "positions": [[-0.0, 1.822753, 7.0], [0.0, 0.0, 8.576602], [-0.0, 1.822753, 10.622371]]}, "relaxed": {"symbols": ["S", "Mo", "Te"], "cell": [[3.353592, 0.0, 0.0], [-1.676796, 2.904296, 0.0], [0.0, 0.0, 17.358721]], "positions": [[-0.0, 1.936197, 7.0], [-0.0, 0.0, 8.468787], [-0.0, 1.936197, 10.358721]]}}, "second": {"name": "ZrSSe", "formula": "ZrSeS", "structure_type": "octahedra, like CdI₂", "edges_against_the_facing_vacuum_eV": {"r2SCAN": {"valence": -6.253, "conduction": -5.174}, "HSE06": {"valence": -6.505, "conduction": -5.016}, "HSE06_with_spin_orbit_shift": {"valence": -6.389, "conduction": -5.012}}, "edges_in_this_cell's_zone": ["Γ", "M"], "gap_eV": 1.376, "least_direct_gap_eV": 1.981, "vacuum_rise_from_far_to_facing_side_eV": 0.084, "before_relaxing": {"symbols": ["S", "Zr", "Se"], "cell": [[3.6751, 0.0, 0.0], [-1.83755, 3.18273, 0.0], [0.0, 0.0, 17.151943]], "positions": [[-0.0, 2.12182, 7.0], [0.0, 0.0, 8.450097], [1.83755, 1.06091, 10.151943]]}, "relaxed": {"symbols": ["S", "Zr", "Se"], "cell": [[3.73564, 0.0, 0.0], [-1.86782, 3.235159, 0.0], [0.0, 0.0, 17.006284]], "positions": [[-0.0, 2.156773, 7.0], [-0.0, 0.0, 8.38677], [1.86782, 1.078386, 10.006284]]}}, "alignment": "type II or III, which this method doesn't settle. In the free sheets the conduction edge of ZrSSe is 0.27 eV below the valence edge of MoSTe, and with the dipole it is 0.30 eV above", "barriers_from_first_into_second_eV": {"electron": -1.195, "hole": 1.081}, "stack": {"principal_strains": [[-0.0088, -0.0088], [0.009, 0.009]], "spacing_A": 3.682, "rigid_binding_meV_per_A2": 16.48, "rise_of_second_sheet_by_the_dipole_eV": 0.57, "before_relaxing": {"symbols": ["S", "Mo", "Te", "S", "Mo", "Te", "S", "Mo", "Te", "S", "Mo", "Te", "S", "Mo", "Te", "S", "Mo", "Te", "S", "Mo", "Te", "S", "Mo", "Te", "S", "Mo", "Te", "S", "Zr", "Se", "S", "Zr", "Se", "S", "Zr", "Se", "S", "Zr", "Se", "S", "Zr", "Se", "S", "Zr", "Se", "S", "Zr", "Se"], "cell": [[9.972569, 0.0, 0.0], [-4.986285, 8.636498, 0.0], [0.0, 0.0, 23.794005]], "positions": [[-0.0, 1.919221, 7.0], [0.0, 0.0, 8.468787], [-0.0, 1.919221, 10.358721], [-1.662095, 4.798054, 7.0], [-1.662095, 2.878833, 8.468787], [-1.662095, 4.798054, 10.358721], [-3.32419, 7.676887, 7.0], [-3.32419, 5.757665, 8.468787], [-3.32419, 7.676887, 10.358721], [3.32419, 1.919221, 7.0], [3.32419, 0.0, 8.468787], [3.32419, 1.919221, 10.358721], [1.662095, 4.798054, 7.0], [1.662095, 2.878833, 8.468787], [1.662095, 4.798054, 10.358721], [-0.0, 7.676887, 7.0], [-0.0, 5.757665, 8.468787], [-0.0, 7.676887, 10.358721], [6.648379, 1.919221, 7.0], [6.648379, 0.0, 8.468787], [6.648379, 1.919221, 10.358721], [4.986284, 4.798054, 7.0], [4.986284, 2.878833, 8.468787], [4.986284, 4.798054, 10.358721], [3.324189, 7.676887, 7.0], [3.324189, 5.757665, 8.468787], [3.324189, 7.676887, 10.358721], [6.00861, 0.992523, 16.794005], [7.433263, 2.637571, 15.407235], [5.296285, 3.048833, 13.787721], [3.159305, 3.460094, 16.794005], [4.583958, 5.105142, 15.407235], [2.446979, 5.516404, 13.787721], [-2.539306, 8.395236, 16.794005], [3.871632, 1.403785, 15.407235], [1.734653, 1.815047, 13.787721], [0.31, 5.927665, 16.794005], [1.734653, 7.572713, 15.407235], [-0.402326, 7.983975, 13.787721], [-0.402327, 2.226309, 16.794005], [1.022326, 3.871356, 15.407235], [-1.114653, 4.282618, 13.787721], [3.871631, 7.161451, 16.794005], [0.31, 0.17, 15.407235], [8.14559, 0.581262, 13.787721], [6.720937, 4.69388, 16.794005], [-1.826979, 6.338927, 15.407235], [6.008611, 6.750189, 13.787721]]}, "relaxed": {"symbols": ["S", "Mo", "Te", "S", "Mo", "Te", "S", "Mo", "Te", "S", "Mo", "Te", "S", "Mo", "Te", "S", "Mo", "Te", "S", "Mo", "Te", "S", "Mo", "Te", "S", "Mo", "Te", "S", "Zr", "Se", "S", "Zr", "Se", "S", "Zr", "Se", "S", "Zr", "Se", "S", "Zr", "Se", "S", "Zr", "Se", "S", "Zr", "Se"], "cell": [[9.972569, 0.0, 0.0], [-4.986285, 8.636498, 0.0], [0.0, 0.0, 24.046816]], "positions": [[-0.000156, 1.919082, 7.001407], [-0.000244, 0.000435, 8.477131], [-0.001694, 1.92026, 10.385237], [-1.662851, 4.797874, 7.000307], [-1.662666, 2.878673, 8.47611], [-1.665564, 4.801706, 10.375654], [-3.324416, 7.677508, 7.000818], [6.646729, 5.759081, 8.474664], [-3.320817, 7.680325, 10.380175], [3.324573, 1.919671, 7.001341], [3.325157, 0.001082, 8.474031], [3.327262, 1.919255, 10.384548], [1.662407, 4.797276, 7.00074], [1.662007, 2.877387, 8.476465], [1.658653, 4.79488, 10.379521], [0.000525, 7.67714, 7.0], [-0.000225, 5.756638, 8.471878], [0.002803, 7.674419, 10.372942], [6.648385, 1.919414, 7.001367], [6.650166, 0.000176, 8.475133], [6.648432, 1.918969, 10.384914], [4.985948, 4.797968, 7.00147], [4.986847, 2.879311, 8.477225], [4.985469, 4.799251, 10.385653], [3.324627, 7.676621, 7.001284], [3.32385, 5.756801, 8.476373], [3.324523, 7.67348, 10.384105], [6.009137, 0.993396, 17.046396], [7.433128, 2.637162, 15.676234], [5.295227, 3.048358, 14.058869], [3.159863, 3.458589, 17.045393], [4.583637, 5.105324, 15.677639], [2.450392, 5.51924, 14.063566], [-2.540244, 8.395442, 17.045366], [3.872931, 1.404933, 15.676838], [1.733846, 1.815384, 14.060155], [0.310129, 5.92767, 17.043653], [1.735817, 7.571697, 15.675221], [-0.405248, 7.986071, 14.069823], [-0.40181, 2.225097, 17.044611], [1.020976, 3.870013, 15.675984], [-1.111359, 4.279386, 14.067745], [3.871554, 7.161902, 17.046816], [0.309856, 0.170313, 15.674375], [8.145744, 0.582684, 14.059973], [6.720146, 4.694406, 17.045392], [-1.828129, 6.340232, 15.675489], [6.006642, 6.747464, 14.06355]]}}, "notes_on_the_results": {"warnings": ["Whatever its alignment is said to be, the junction has next to no gap, by HSE06's or r²SCAN's edges or at the k-points of the strained stack. Electrons can then cross between the sheets, which the stack's coarse k-mesh counts badly, so the dipole, the barriers and the type of alignment are unreliable."]}, "run_times": ["r²SCAN+rVV10 relaxation of a free sheet in VASP, on 10×10 k-points (3 atoms): 472 s on 16 vCPUs (Intel Xeon).", "r²SCAN and HSE06 bands of a free sheet in VASP, on 18×18 k-points (3 atoms): 262 s on 16 vCPUs (Intel Xeon).", "r²SCAN bands of a free sheet with spin–orbit coupling in VASP, on 36×36 k-points (3 atoms): 470 s on 16 vCPUs (Intel Xeon).", "r²SCAN+rVV10 relaxation of a free sheet in VASP, on 9×9 k-points (3 atoms): 398 s on 16 vCPUs (AMD EPYC).", "r²SCAN and HSE06 bands of a free sheet in VASP, on 12×12 k-points (3 atoms): 125 s on 16 vCPUs (Intel Xeon).", "r²SCAN bands of a free sheet with spin–orbit coupling in VASP, on 24×24 k-points (3 atoms): 272 s on 16 vCPUs (AMD EPYC).", "r²SCAN+rVV10 search for the stack's spacing in VASP, on 3×3 k-points (48 atoms): 2,591 s on 16 vCPUs (AMD EPYC).", "r²SCAN+rVV10 relaxation of the stack in VASP, on 3×3 k-points (48 atoms): 2,709 s on 16 vCPUs (AMD EPYC).", "r²SCAN+rVV10 energy and dipole of the stack in VASP, on 3×3 k-points (48 atoms): 1,410 s on 16 vCPUs (AMD EPYC).", "r²SCAN+rVV10 energy and dipole of the stack's lower sheet in VASP, on 3×3 k-points (27 atoms): 786 s on 16 vCPUs (AMD EPYC).", "r²SCAN+rVV10 energy and dipole of the stack's upper sheet in VASP, on 3×3 k-points (21 atoms): 320 s on 16 vCPUs (AMD EPYC)."]}